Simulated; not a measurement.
{"material": "amorphous Zn₇₄Ge₂₆ oxide", "nominal_atomic_percent": {"Ge": 11.5, "O": 55.75, "Zn": 32.74}, "how_its_cells_were_made": "The learned potential PET-MAD-S 1.6 cooled 6 melts of about 100 atoms (starting temperature 3100 to 3700 K) at 69 to 81 K/ps, with its pressure corrected to DFT's, to 45% of their starting temperature, and then to 300 K in a few ps. VASP, in r²SCAN+rVV10 without spin, then relaxed each glass's atoms and volume at 0 K. Springs kept the hot anions from pairing. So fast a quench leaves more disorder than a real glass has, and the composition may really crystallise or unmix.", "cell": "Number 4 of 5. One cell's values scatter about the glass's.", "atoms_in_the_cell": {"Ge": 11, "O": 55, "Zn": 33}, "structure": {"method": "A learned potential's quench, last relaxed in r²SCAN+rVV10 by our DFT code.", "cubic_cell_side_angstrom": 10.74, "positions_angstrom": {"Ge": [[4.47, 6.54, 2.61], [8.4, 1.74, 8.84], [2.08, 8.85, 1.72], [0.83, 0.11, 5.93], [2.93, 3.64, 10.19], [8.3, 6.67, 8.56], [2.13, 6.86, 9.83], [8.4, 3.95, 1.66], [7.43, 10.74, 6.45], [4.36, 6.46, 8.07], [4.59, 3.07, 5.29]], "O": [[4.59, 3.78, 0.04], [8.7, 0.37, 7.67], [1.37, 8.05, 8.73], [5.17, 7.79, 7.29], [0.04, 0.48, 4.36], [5.45, 6.93, 4.09], [6.19, 4.0, 5.2], [4.94, 1.22, 1.31], [0.78, 5.55, 3.48], [2.65, 2.85, 8.67], [0.77, 0.21, 8.93], [7.91, 2.99, 7.75], [1.45, 2.79, 3.51], [9.88, 2.24, 9.63], [0.11, 1.23, 1.63], [9.59, 9.64, 10.4], [8.09, 5.12, 2.95], [8.24, 2.46, 2.63], [2.34, 7.8, 5.17], [4.47, 2.27, 3.74], [0.11, 9.37, 6.57], [2.71, 6.12, 7.56], [2.31, 2.84, 0.87], [8.02, 5.61, 7.18], [9.39, 3.8, 5.12], [0.56, 8.83, 2.62], [8.2, 10.12, 2.37], [7.22, 3.92, 0.38], [5.16, 9.83, 4.28], [10.0, 4.23, 0.99], [1.33, 7.49, 0.55], [7.49, 1.03, 5.03], [0.32, 4.14, 7.93], [5.16, 4.96, 8.36], [6.87, 6.78, 9.57], [4.02, 10.37, 8.92], [3.26, 7.76, 2.49], [3.87, 4.91, 2.86], [2.77, 10.26, 2.93], [5.97, 10.42, 7.26], [3.89, 7.08, 9.72], [5.62, 6.41, 1.32], [8.7, 8.23, 7.86], [6.12, 9.34, 10.64], [7.6, 9.21, 5.48], [9.65, 7.38, 4.4], [7.31, 1.13, 10.05], [1.85, 5.11, 10.12], [4.98, 2.23, 6.73], [2.63, 9.83, 0.39], [8.62, 7.46, 1.34], [3.18, 4.07, 5.61], [9.71, 6.27, 9.54], [2.6, 10.65, 6.03], [0.54, 1.72, 6.55]], "Zn": [[6.6, 5.47, 4.02], [0.95, 7.39, 3.95], [6.9, 7.68, 0.64], [5.72, 8.33, 5.51], [6.47, 4.16, 7.25], [9.4, 4.2, 7.03], [9.22, 8.2, 6.01], [9.71, 5.44, 4.01], [2.25, 9.81, 9.2], [2.27, 4.58, 3.98], [4.48, 10.5, 0.12], [7.85, 10.18, 0.33], [0.78, 2.11, 8.42], [0.13, 2.61, 4.89], [2.19, 4.26, 7.29], [5.66, 9.16, 8.74], [3.23, 9.36, 4.62], [4.53, 0.45, 3.03], [9.38, 0.84, 2.79], [1.73, 7.85, 6.89], [1.48, 0.87, 2.98], [4.14, 0.64, 7.29], [0.64, 3.22, 1.79], [9.3, 8.45, 2.79], [10.46, 4.49, 9.8], [3.96, 3.08, 2.0], [6.16, 2.31, 0.33], [7.78, 2.85, 4.56], [10.03, 9.62, 8.46], [6.97, 10.21, 3.77], [0.01, 0.51, 10.68], [10.09, 7.72, 0.16], [5.86, 5.26, 10.41]]}}, "density": {"method": "The volume that VASP's r²SCAN+rVV10 gave after the learned potential's quench.", "known_error": "It was 4% from the measured density (root mean square) in 45 oxide glasses and dense films.", "g_per_cm3": 5.14}, "thermal_conductivity": {"method": "Calculated by the harmonic theory of Allen and Feldman, in r²SCAN+rVV10 without spin, by our plane-wave PAW DFT code. That relaxed the cell's atoms again at its volume, to 0.003 eV/Å, and found its force constants by perturbation theory, at 500 eV and Γ. They were interpolated to 4×4×4 wavevectors, with the long-ranged forces of the Born charges. A mode's diffusivity sums its couplings to the others by the heat flux, and we gave that sum's delta function a Gaussian's standard deviation of 0.96 meV, which is four spacings of the lower half of the modes. The modes have Bose–Einstein statistics, and the structure is frozen at every temperature. Anharmonicity, the long free paths of sound waves, any electrons' heat and a film's interfaces are left out.", "known_error": "It usually reads low, and it failed its check on films. For about 55 bulk oxide glasses at room temperature, it gave a median 0.8 of the measured value, and 0.65 to 1.1 for eight in ten. About a quarter of those were measured as diffusivities, which we multiplied by our own heat capacities. For 19 oxide and nitride films the median was 0.8 too, but that range was 0.5 to 1.6, and it predicted the changes between one laboratory's films no better than assuming none. In–Zn and In–Ga–Zn oxides read 0.45 to 0.75, and no oxide of Hf or Zr could be checked. Other temperatures are nearly unchecked, and the cold values can be much lower still, as Si₃N₄'s was at 100 K.", "at_300_k_w_per_m_k": 0.714, "along_x_y_and_z_at_300_k_w_per_m_k": [0.679, 0.696, 0.767], "by_temperature_w_per_m_k": {"100 K": 0.452, "150 K": 0.565, "200 K": 0.636, "250 K": 0.682, "300 K": 0.714, "400 K": 0.752, "500 K": 0.773, "600 K": 0.786}}, "dielectric_response": {"method": "Perturbation theory in r²SCAN+rVV10 by our DFT code, on a shifted 2×2×2 mesh, with the ions' part from the harmonic modes at Γ. One soft mode can dominate that part in a cell.", "known_error": "These weren't themselves checked against measurements. In 356 oxide cells both constants were a median 2% above those of a method in VASP, whose static constant erred by about 25% against measured oxides. That one was 1.6 to 1.8 times too high for five of nine films with much La or Zr, and only 0.4 to 0.6 of the four highest measured constants, those of Nb₂O₅, SrTa₂O₆, LaLuO₃ and a bismuth borate.", "electronic_dielectric_constant": 3.75, "static_dielectric_constant": 11.5, "mean_born_charges_e": {"Ge": 3.3, "O": -1.92, "Zn": 2.1}}, "notes_on_the_results": {"remarks": ["One melt gave no relaxation. The relaxation stalled."]}, "run_times": ["r²SCAN+rVV10 relaxation, perturbation theory with a field and Allen–Feldman sums in our DFT code (99 atoms): 683 s on 16 vCPUs (AMD EPYC)."]}